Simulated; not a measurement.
{"material": "amorphous Hf₀.₆Sr₀.₄O₁.₆ on 4H-SiC", "family": "amorphous insulators on GaN and silicon carbide", "design": {"channel": "4H-SiC", "host": "Hf", "guest": "Sr", "share": 0.4, "nitrogen": 0}, "what": "one periodic stack of amorphous Hf₀.₆Sr₀.₄O₁.₆ and 4H-SiC(0001), with two interfaces", "formula": "Hf21Sr14C120H24O68Si120", "method": "Quenched from the melt with the learned potential PET-MAD, and partly relaxed in r²SCAN with the channel's inner planes held. The barriers use this stack's line-up, HSE06 edges for the channel, and dielectric-dependent PBE0 edges for the vibrating glass. The channel is two mirrored halves, whose backs are capped with hydrogen and face each other across a gap.", "check_against_measurements": {"summary": "Barriers for holes were compared with 18 photoemission values from three groups, mostly of simple oxides on GaN. A change of insulator within one group's values was 0.63 eV off, against 1.03 eV for predicting no change, but among the metal oxides alone it was hardly better than predicting no change. Barriers for electrons failed the same check (1.6 eV off, no better than no change), and oxynitrides, the interface's own dipole and the other properties are unchecked.", "properties": {"barrier for holes": {"bar": "missed, with an error in a change of 0.63 eV, where 0.5 was allowed and predicting no change gives 1.03", "least_change_taken_as_resolved": "0.65 eV"}}, "failed": {"barrier for electrons": "an error in a change of 1.63 eV, against a bar of 0.50 and 1.60 for predicting no change"}}, "known_limit": "Against 12 measured cases on GaN and SiC, ten of this method's conduction edges were within about 0.8 eV, as often high as low. MgO's was about 3 eV too low, and that of an oxide of Al and Ti 1.5 eV too high. So a change in the barrier for electrons between insulators was no better than predicting none.", "caveats": ["By our own rule, a cell is partly crystallised if its cations' strongest Bragg peak is over half a perfect crystal's. Glassy ones have 0.15 to 0.4 of it, and some lie between.", "The hybrid's gaps of these glasses can miss those of real films by about 2 eV either way. Silica's is 9.9 eV against a measured 8.9 (Afanas'ev and Stesmans, 2000), and MgO's barriers on GaN are 2.3 eV for holes and 0.1 for electrons, against a measured 1.2 and 2.8 (Supardan and colleagues, 2019)."], "against_photoemission": "This very pair wasn't compared. In the check's HfO₂ on 4H-SiC, the insulator's conduction edge over the channel's valence edge is 0.23 eV above one group's measured value, and the barrier for holes is 0.57 eV above one group's measured value. This design may miss by another amount.", "quench_ps": 13.8, "partly_crystallised": false, "strongest_bragg_peak_of_the_cations": 0.327, "barriers_ev": {"electrons": 0.469, "holes": 2.312}, "r2scan_gap_at_one_k_point_ev": 1.827, "largest_force_left_ev_angstrom": 0.091, "structure_from_learned_potential": {"lattice_angstrom": [[9.228, 5.328, 0.0], [-9.228, 5.328, 0.0], [0.0, 0.0, 45.361]], "sites_fractional": [["Si", 1.0, 0.5054, 0.6037], ["Si", 0.1653, 0.8338, 0.6052], ["Si", 0.0012, 0.0024, 0.6049], ["Si", 0.165, 0.3348, 0.6031], ["Si", 0.3279, 0.6647, 0.6028], ["Si", 0.3376, 0.169, 0.6057], ["Si", 0.496, 0.4975, 0.6051], ["Si", 0.6664, 0.8357, 0.6054], ["Si", 0.5009, 0.0037, 0.6028], ["Si", 0.6705, 0.3375, 0.6029], ["Si", 0.8333, 0.67, 0.6043], ["Si", 0.831, 0.1698, 0.6029], ["C", 0.1648, 0.6695, 0.5894], ["C", 0.3316, 0.0009, 0.5909], ["C", 0.1696, 0.1685, 0.5914], ["C", 0.3317, 0.4997, 0.5898], ["C", 0.4985, 0.8339, 0.5908], ["C", 0.5006, 0.3337, 0.5904], ["C", 0.6648, 0.6671, 0.5912], ["C", 0.8341, 0.0023, 0.5906], ["C", 0.6667, 0.1691, 0.589], ["C", 0.8346, 0.5045, 0.59], ["C", 0.0003, 0.8363, 0.5908], ["C", 0.9992, 0.3369, 0.59], ["Si", 0.1662, 0.6673, 0.5483], ["Si", 0.3326, 0.0001, 0.549], ["Si", 0.1675, 0.1668, 0.5491], ["Si", 0.3332, 0.4998, 0.5485], ["Si", 0.4999, 0.8333, 0.5489], ["Si", 0.4997, 0.3332, 0.5488], ["Si", 0.6662, 0.6666, 0.5493], ["Si", 0.8334, 1.0, 0.5489], ["Si", 0.6666, 0.167, 0.548], ["Si", 0.8336, 0.501, 0.5485], ["Si", 1.0, 0.8339, 0.549], ["Si", 0.9999, 0.3342, 0.5485], ["C", 0.1667, 0.5, 0.5349], ["C", 0.3333, 0.8333, 0.5349], ["C", 0.1667, 1.0, 0.5349], ["C", 0.3333, 0.3333, 0.5349], ["C", 0.5, 0.6667, 0.5349], ["C", 0.5, 0.1667, 0.5349], ["C", 0.6667, 0.5, 0.5349], ["C", 0.8333, 0.8333, 0.5349], ["C", 0.6667, 1.0, 0.5349], ["C", 0.8333, 0.3333, 0.5349], ["C", 0.0, 0.6667, 0.5349], ["C", 0.0, 0.1667, 0.5349], ["Si", 0.1667, 0.5, 0.4931], ["Si", 0.3333, 0.8333, 0.4931], ["Si", 0.1667, 1.0, 0.4931], ["Si", 0.3333, 0.3333, 0.4931], ["Si", 0.5, 0.6667, 0.4931], ["Si", 0.5, 0.1667, 0.4931], ["Si", 0.6667, 0.5, 0.4931], ["Si", 0.8333, 0.8333, 0.4931], ["Si", 0.6667, 1.0, 0.4931], ["Si", 0.8333, 0.3333, 0.4931], ["Si", 0.0, 0.6667, 0.4931], ["Si", 0.0, 0.1667, 0.4931], ["C", 0.1667, 0.6667, 0.4792], ["C", 0.3333, 0.0, 0.4792], ["C", 0.1667, 0.1667, 0.4792], ["C", 0.3333, 0.5, 0.4792], ["C", 0.5, 0.8333, 0.4792], ["C", 0.5, 0.3333, 0.4792], ["C", 0.6667, 0.6667, 0.4792], ["C", 0.8333, 0.0, 0.4792], ["C", 0.6667, 0.1667, 0.4792], ["C", 0.8333, 0.5, 0.4792], ["C", 0.0, 0.8333, 0.4792], ["C", 0.0, 0.3333, 0.4792], ["Si", 0.1667, 0.6667, 0.4376], ["Si", 0.3333, 0.0, 0.4376], ["Si", 0.1667, 0.1667, 0.4376], ["Si", 0.3333, 0.5, 0.4376], ["Si", 0.5, 0.8333, 0.4376], ["Si", 0.5, 0.3333, 0.4376], ["Si", 0.6667, 0.6667, 0.4376], ["Si", 0.8333, 0.0, 0.4376], ["Si", 0.6667, 0.1667, 0.4376], ["Si", 0.8333, 0.5, 0.4376], ["Si", 0.0, 0.8333, 0.4376], ["Si", 0.0, 0.3333, 0.4376], ["C", 1.0, 0.5, 0.4239], ["C", 0.1667, 0.8333, 0.4239], ["C", 0.0, 0.0, 0.4239], ["C", 0.1667, 0.3333, 0.4239], ["C", 0.3333, 0.6667, 0.4239], ["C", 0.3333, 0.1667, 0.4239], ["C", 0.5, 0.5, 0.4239], ["C", 0.6667, 0.8333, 0.4239], ["C", 0.5, 1.0, 0.4239], ["C", 0.6667, 0.3333, 0.4239], ["C", 0.8333, 0.6667, 0.4239], ["C", 0.8333, 0.1667, 0.4239], ["Si", 1.0, 0.5, 0.3821], ["Si", 0.1667, 0.8333, 0.3821], ["Si", 0.0, 0.0, 0.3821], ["Si", 0.1667, 0.3333, 0.3821], ["Si", 0.3333, 0.6667, 0.3821], ["Si", 0.3333, 0.1667, 0.3821], ["Si", 0.5, 0.5, 0.3821], ["Si", 0.6667, 0.8333, 0.3821], ["Si", 0.5, 1.0, 0.3821], ["Si", 0.6667, 0.3333, 0.3821], ["Si", 0.8333, 0.6667, 0.3821], ["Si", 0.8333, 0.1667, 0.3821], ["C", 0.1667, 0.6667, 0.3682], ["C", 0.3333, 0.0, 0.3682], ["C", 0.1667, 0.1667, 0.3682], ["C", 0.3333, 0.5, 0.3682], ["C", 0.5, 0.8333, 0.3682], ["C", 0.5, 0.3333, 0.3682], ["C", 0.6667, 0.6667, 0.3682], ["C", 0.8333, 0.0, 0.3682], ["C", 0.6667, 0.1667, 0.3682], ["C", 0.8333, 0.5, 0.3682], ["C", 0.0, 0.8333, 0.3682], ["C", 0.0, 0.3333, 0.3682], ["H", 0.1667, 0.6667, 0.3446], ["H", 0.3333, 0.0, 0.3446], ["H", 0.1667, 0.1667, 0.3446], ["H", 0.3333, 0.5, 0.3446], ["H", 0.5, 0.8333, 0.3446], ["H", 0.5, 0.3333, 0.3446], ["H", 0.6667, 0.6667, 0.3446], ["H", 0.8333, 0.0, 0.3446], ["H", 0.6667, 0.1667, 0.3446], ["H", 0.8333, 0.5, 0.3446], ["H", 0.0, 0.8333, 0.3446], ["H", 0.0, 0.3333, 0.3446], ["Si", 0.0026, 0.5019, 0.9992], ["Si", 0.1624, 0.8301, 0.9991], ["Si", 0.0013, 0.0016, 0.0011], ["Si", 0.167, 0.3347, 0.0082], ["Si", 0.3365, 0.6739, 0.9999], ["Si", 0.3393, 0.1713, 0.9967], ["Si", 0.4954, 0.4978, 0.9982], ["Si", 0.6674, 0.831, 0.0027], ["Si", 0.5035, 0.0005, 0.9994], ["Si", 0.6679, 0.3319, 0.9979], ["Si", 0.8311, 0.6658, 0.9994], ["Si", 0.8368, 0.1643, 0.9991], ["C", 0.1673, 0.6672, 0.0137], ["C", 0.3325, 0.9998, 0.012], ["C", 0.17, 0.1682, 0.0134], ["C", 0.333, 0.5034, 0.014], ["C", 0.5019, 0.8344, 0.0149], ["C", 0.5016, 0.3345, 0.0129], ["C", 0.6645, 0.6619, 0.014], ["C", 0.8349, 0.9993, 0.0149], ["C", 0.6699, 0.1672, 0.0133], ["C", 0.8353, 0.5009, 0.0126], ["C", 0.9982, 0.8327, 0.0139], ["C", 0.0001, 0.3351, 0.0141], ["Si", 0.1668, 0.6673, 0.0553], ["Si", 0.3336, 0.0004, 0.0544], ["Si", 0.1678, 0.1663, 0.0561], ["Si", 0.3341, 0.5014, 0.0562], ["Si", 0.5001, 0.834, 0.0559], ["Si", 0.5008, 0.3333, 0.0545], ["Si", 0.6666, 0.665, 0.0555], ["Si", 0.8331, 0.9998, 0.0559], ["Si", 0.6668, 0.1666, 0.0549], ["Si", 0.8334, 0.5003, 0.0548], ["Si", 0.9992, 0.8326, 0.0554], ["Si", 0.9991, 0.3339, 0.0563], ["C", 0.1667, 0.5, 0.0693], ["C", 0.3333, 0.8333, 0.0693], ["C", 0.1667, 1.0, 0.0693], ["C", 0.3333, 0.3333, 0.0693], ["C", 0.5, 0.6667, 0.0693], ["C", 0.5, 0.1667, 0.0693], ["C", 0.6667, 0.5, 0.0693], ["C", 0.8333, 0.8333, 0.0693], ["C", 0.6667, 1.0, 0.0693], ["C", 0.8333, 0.3333, 0.0693], ["C", 0.0, 0.6667, 0.0693], ["C", 0.0, 0.1667, 0.0693], ["Si", 0.1667, 0.5, 0.111], ["Si", 0.3333, 0.8333, 0.111], ["Si", 0.1667, 1.0, 0.111], ["Si", 0.3333, 0.3333, 0.111], ["Si", 0.5, 0.6667, 0.111], ["Si", 0.5, 0.1667, 0.111], ["Si", 0.6667, 0.5, 0.111], ["Si", 0.8333, 0.8333, 0.111], ["Si", 0.6667, 1.0, 0.111], ["Si", 0.8333, 0.3333, 0.111], ["Si", 0.0, 0.6667, 0.111], ["Si", 0.0, 0.1667, 0.111], ["C", 0.1667, 0.6667, 0.1249], ["C", 0.3333, 0.0, 0.1249], ["C", 0.1667, 0.1667, 0.1249], ["C", 0.3333, 0.5, 0.1249], ["C", 0.5, 0.8333, 0.1249], ["C", 0.5, 0.3333, 0.1249], ["C", 0.6667, 0.6667, 0.1249], ["C", 0.8333, 0.0, 0.1249], ["C", 0.6667, 0.1667, 0.1249], ["C", 0.8333, 0.5, 0.1249], ["C", 0.0, 0.8333, 0.1249], ["C", 0.0, 0.3333, 0.1249], ["Si", 0.1667, 0.6667, 0.1665], ["Si", 0.3333, 0.0, 0.1665], ["Si", 0.1667, 0.1667, 0.1665], ["Si", 0.3333, 0.5, 0.1665], ["Si", 0.5, 0.8333, 0.1665], ["Si", 0.5, 0.3333, 0.1665], ["Si", 0.6667, 0.6667, 0.1665], ["Si", 0.8333, 0.0, 0.1665], ["Si", 0.6667, 0.1667, 0.1665], ["Si", 0.8333, 0.5, 0.1665], ["Si", 0.0, 0.8333, 0.1665], ["Si", 0.0, 0.3333, 0.1665], ["C", 1.0, 0.5, 0.1803], ["C", 0.1667, 0.8333, 0.1803], ["C", 0.0, 0.0, 0.1803], ["C", 0.1667, 0.3333, 0.1803], ["C", 0.3333, 0.6667, 0.1803], ["C", 0.3333, 0.1667, 0.1803], ["C", 0.5, 0.5, 0.1803], ["C", 0.6667, 0.8333, 0.1803], ["C", 0.5, 1.0, 0.1803], ["C", 0.6667, 0.3333, 0.1803], ["C", 0.8333, 0.6667, 0.1803], ["C", 0.8333, 0.1667, 0.1803], ["Si", 1.0, 0.5, 0.222], ["Si", 0.1667, 0.8333, 0.222], ["Si", 0.0, 0.0, 0.222], ["Si", 0.1667, 0.3333, 0.222], ["Si", 0.3333, 0.6667, 0.222], ["Si", 0.3333, 0.1667, 0.222], ["Si", 0.5, 0.5, 0.222], ["Si", 0.6667, 0.8333, 0.222], ["Si", 0.5, 1.0, 0.222], ["Si", 0.6667, 0.3333, 0.222], ["Si", 0.8333, 0.6667, 0.222], ["Si", 0.8333, 0.1667, 0.222], ["C", 0.1667, 0.6667, 0.2359], ["C", 0.3333, 0.0, 0.2359], ["C", 0.1667, 0.1667, 0.2359], ["C", 0.3333, 0.5, 0.2359], ["C", 0.5, 0.8333, 0.2359], ["C", 0.5, 0.3333, 0.2359], ["C", 0.6667, 0.6667, 0.2359], ["C", 0.8333, 0.0, 0.2359], ["C", 0.6667, 0.1667, 0.2359], ["C", 0.8333, 0.5, 0.2359], ["C", 0.0, 0.8333, 0.2359], ["C", 0.0, 0.3333, 0.2359], ["H", 0.1667, 0.6667, 0.2595], ["H", 0.3333, 0.0, 0.2595], ["H", 0.1667, 0.1667, 0.2595], ["H", 0.3333, 0.5, 0.2595], ["H", 0.5, 0.8333, 0.2595], ["H", 0.5, 0.3333, 0.2595], ["H", 0.6667, 0.6667, 0.2595], ["H", 0.8333, 0.0, 0.2595], ["H", 0.6667, 0.1667, 0.2595], ["H", 0.8333, 0.5, 0.2595], ["H", 0.0, 0.8333, 0.2595], ["H", 0.0, 0.3333, 0.2595], ["Hf", 0.7233, 0.4298, 0.7271], ["O", 0.8418, 0.6744, 0.6406], ["O", 0.8884, 0.9395, 0.8586], ["Sr", 0.63, 0.8199, 0.8696], ["O", 0.0774, 0.4851, 0.86], ["Hf", 0.2493, 0.0335, 0.7947], ["O", 0.8321, 0.6743, 0.9618], ["O", 0.1369, 0.8075, 0.9634], ["O", 0.4152, 0.0055, 0.8106], ["O", 0.0065, 0.0144, 0.6414], ["O", 0.6726, 0.3315, 0.9625], ["O", 0.6018, 0.5993, 0.8401], ["Sr", 0.638, 0.2369, 0.7901], ["O", 0.5005, 0.9621, 0.9076], ["Hf", 0.9961, 0.694, 0.6699], ["O", 0.3456, 0.5698, 0.6892], ["O", 0.413, 0.2413, 0.8128], ["O", 0.0186, 0.3033, 0.8038], ["O", 0.7542, 0.2565, 0.7346], ["O", 0.6027, 0.431, 0.7612], ["O", 0.7972, 0.7566, 0.7836], ["Hf", 0.3812, 0.9837, 0.7338], ["O", 0.3573, 0.1732, 0.6429], ["O", 0.3498, 0.6878, 0.9642], ["O", 0.6233, 0.8603, 0.8157], ["O", 0.8649, 0.1693, 0.9647], ["Hf", 0.1796, 0.4481, 0.8246], ["Sr", 0.9173, 0.0348, 0.8091], ["Hf", 0.6966, 0.0296, 0.73], ["O", 0.5074, 0.0215, 0.6386], ["Hf", 0.101, 0.6785, 0.7341], ["O", 0.4807, 0.4819, 0.6404], ["Sr", 0.3044, 0.9867, 0.9303], ["O", 0.6796, 0.3358, 0.6389], ["O", 0.8371, 0.4874, 0.907], ["Hf", 0.6045, 0.6774, 0.7997], ["O", 0.8274, 0.0205, 0.6976], ["Hf", 0.5319, 0.1907, 0.6642], ["O", 0.837, 0.0427, 0.7577], ["Hf", 0.8523, 0.8682, 0.9401], ["O", 0.4923, 0.307, 0.8793], ["O", 0.8296, 0.1763, 0.6392], ["Hf", 0.3817, 0.3339, 0.7701], ["O", 0.2616, 0.3721, 0.8552], ["Hf", 0.8604, 0.425, 0.8646], ["O", 0.1783, 0.5561, 0.7501], ["Hf", 0.5243, 0.8318, 0.9354], ["Sr", 0.5804, 0.4284, 0.9276], ["O", 0.7577, 0.2217, 0.8728], ["O", 0.1616, 0.671, 0.9097], ["O", 0.4615, 0.6636, 0.9093], ["O", 0.5094, 0.991, 0.9638], ["Hf", 0.4169, 0.8228, 0.8058], ["Hf", 0.2022, 0.7161, 0.8666], ["O", 0.0838, 0.8297, 0.7056], ["Sr", 0.8708, 0.8418, 0.7334], ["O", 0.5923, 0.7996, 0.7196], ["O", 0.0097, 0.5041, 0.9628], ["Hf", 0.9483, 0.134, 0.6648], ["Sr", 0.9416, 0.6505, 0.8028], ["O", 0.3388, 0.1776, 0.9615], ["O", 0.526, 0.9818, 0.7593], ["O", 0.006, 0.0051, 0.9651], ["O", 0.3897, 0.1496, 0.7557], ["O", 0.3371, 0.4206, 0.7366], ["O", 0.1964, 0.8609, 0.7644], ["O", 0.9912, 0.6765, 0.8565], ["Sr", 0.7348, 0.1902, 0.9273], ["O", 0.1492, 0.3301, 0.6396], ["O", 0.6654, 0.8396, 0.6409], ["O", 0.1726, 0.1611, 0.7781], ["O", 0.4696, 0.4975, 0.9634], ["O", 0.7687, 0.4208, 0.8268], ["O", 0.0848, 0.9235, 0.8212], ["Sr", 0.4964, 0.0863, 0.8633], ["O", 0.0063, 0.5189, 0.6403], ["Sr", 0.3279, 0.3313, 0.682], ["O", 0.9071, 0.5626, 0.7524], ["Hf", 0.1558, 0.494, 0.667], ["O", 0.2289, 0.9218, 0.8751], ["O", 0.9662, 0.8136, 0.9114], ["Sr", 0.4736, 0.8343, 0.6708], ["O", 0.1536, 0.8228, 0.6413], ["O", 0.5542, 0.3332, 0.6966], ["O", 0.8104, 0.6096, 0.7005], ["Hf", 0.4472, 0.3886, 0.8451], ["Hf", 0.0211, 0.8716, 0.8662], ["O", 0.3191, 0.7832, 0.7183], ["Sr", 0.2457, 0.4905, 0.9308], ["O", 0.0538, 0.5677, 0.6944], ["Hf", 0.3823, 0.6353, 0.7331], ["O", 0.2127, 0.6549, 0.8149], ["O", 0.3042, 0.6477, 0.6384], ["O", 0.6721, 0.8227, 0.9667], ["O", 0.4064, 0.8111, 0.8512], ["O", 0.0771, 0.3012, 0.6917], ["Hf", 0.9893, 0.6383, 0.9339], ["O", 0.381, 0.4697, 0.8022], ["Sr", 0.0405, 0.2974, 0.7486], ["Sr", 0.6451, 0.6527, 0.6723], ["O", 0.5207, 0.0549, 0.6992], ["O", 0.738, 0.9286, 0.9168], ["O", 0.4594, 0.7043, 0.7745]]}, "structure_after_r2scan": {"lattice_angstrom": [[9.228, 5.328, 0.0], [-9.228, 5.328, 0.0], [0.0, 0.0, 45.361]], "sites_fractional": [["Si", 0.9995, 0.503, 0.6036], ["Si", 0.1641, 0.8315, 0.6049], ["Si", 0.0007, 0.0005, 0.6045], ["Si", 0.1645, 0.3327, 0.6029], ["Si", 0.3271, 0.6628, 0.6029], ["Si", 0.3375, 0.1674, 0.6056], ["Si", 0.4956, 0.4962, 0.6051], ["Si", 0.6659, 0.8342, 0.6052], ["Si", 0.4997, 0.0016, 0.6029], ["Si", 0.6695, 0.3358, 0.603], ["Si", 0.8324, 0.6682, 0.604], ["Si", 0.8304, 0.1679, 0.603], ["C", 0.1645, 0.6677, 0.5894], ["C", 0.3309, 0.9992, 0.591], ["C", 0.1694, 0.167, 0.5913], ["C", 0.3314, 0.4984, 0.5899], ["C", 0.4977, 0.8324, 0.5909], ["C", 0.5004, 0.3328, 0.5905], ["C", 0.6642, 0.6657, 0.5912], ["C", 0.8335, 0.001, 0.5906], ["C", 0.6659, 0.1675, 0.5893], ["C", 0.8338, 0.5024, 0.5901], ["C", 0.9994, 0.8345, 0.5906], ["C", 0.9984, 0.3348, 0.59], ["Si", 0.166, 0.6669, 0.5484], ["Si", 0.3324, 0.9997, 0.549], ["Si", 0.1677, 0.1666, 0.549], ["Si", 0.3331, 0.4995, 0.5485], ["Si", 0.4995, 0.8329, 0.5489], ["Si", 0.4998, 0.333, 0.5489], ["Si", 0.666, 0.6663, 0.5493], ["Si", 0.8333, 0.9997, 0.5489], ["Si", 0.6665, 0.1667, 0.5482], ["Si", 0.8334, 0.5005, 0.5485], ["Si", 0.9999, 0.8336, 0.5489], ["Si", 0.9997, 0.3338, 0.5485], ["C", 0.1667, 0.5, 0.5349], ["C", 0.3333, 0.8333, 0.5349], ["C", 0.1667, 1.0, 0.5349], ["C", 0.3333, 0.3333, 0.5349], ["C", 0.5, 0.6667, 0.5349], ["C", 0.5, 0.1667, 0.5349], ["C", 0.6667, 0.5, 0.5349], ["C", 0.8333, 0.8333, 0.5349], ["C", 0.6667, 1.0, 0.5349], ["C", 0.8333, 0.3333, 0.5349], ["C", 0.0, 0.6667, 0.5349], ["C", 0.0, 0.1667, 0.5349], ["Si", 0.1667, 0.5, 0.4931], ["Si", 0.3333, 0.8333, 0.4931], ["Si", 0.1667, 1.0, 0.4931], ["Si", 0.3333, 0.3333, 0.4931], ["Si", 0.5, 0.6667, 0.4931], ["Si", 0.5, 0.1667, 0.4931], ["Si", 0.6667, 0.5, 0.4931], ["Si", 0.8333, 0.8333, 0.4931], ["Si", 0.6667, 1.0, 0.4931], ["Si", 0.8333, 0.3333, 0.4931], ["Si", 0.0, 0.6667, 0.4931], ["Si", 0.0, 0.1667, 0.4931], ["C", 0.1667, 0.6667, 0.4792], ["C", 0.3333, 0.0, 0.4792], ["C", 0.1667, 0.1667, 0.4792], ["C", 0.3333, 0.5, 0.4792], ["C", 0.5, 0.8333, 0.4792], ["C", 0.5, 0.3333, 0.4792], ["C", 0.6667, 0.6667, 0.4792], ["C", 0.8333, 0.0, 0.4792], ["C", 0.6667, 0.1667, 0.4792], ["C", 0.8333, 0.5, 0.4792], ["C", 0.0, 0.8333, 0.4792], ["C", 0.0, 0.3333, 0.4792], ["Si", 0.1667, 0.6667, 0.4376], ["Si", 0.3333, 0.0, 0.4376], ["Si", 0.1667, 0.1667, 0.4376], ["Si", 0.3333, 0.5, 0.4376], ["Si", 0.5, 0.8333, 0.4376], ["Si", 0.5, 0.3333, 0.4376], ["Si", 0.6667, 0.6667, 0.4376], ["Si", 0.8333, 0.0, 0.4376], ["Si", 0.6667, 0.1667, 0.4376], ["Si", 0.8333, 0.5, 0.4376], ["Si", 0.0, 0.8333, 0.4376], ["Si", 0.0, 0.3333, 0.4376], ["C", 1.0, 0.5, 0.4239], ["C", 0.1667, 0.8333, 0.4239], ["C", 0.0, 0.0, 0.4239], ["C", 0.1667, 0.3333, 0.4239], ["C", 0.3333, 0.6667, 0.4239], ["C", 0.3333, 0.1667, 0.4239], ["C", 0.5, 0.5, 0.4239], ["C", 0.6667, 0.8333, 0.4239], ["C", 0.5, 1.0, 0.4239], ["C", 0.6667, 0.3333, 0.4239], ["C", 0.8333, 0.6667, 0.4239], ["C", 0.8333, 0.1667, 0.4239], ["Si", 1.0, 0.5, 0.3821], ["Si", 0.1667, 0.8333, 0.3821], ["Si", 0.0, 0.0, 0.3821], ["Si", 0.1667, 0.3333, 0.3821], ["Si", 0.3333, 0.6667, 0.3821], ["Si", 0.3333, 0.1667, 0.3821], ["Si", 0.5, 0.5, 0.3821], ["Si", 0.6667, 0.8333, 0.3821], ["Si", 0.5, 1.0, 0.3821], ["Si", 0.6667, 0.3333, 0.3821], ["Si", 0.8333, 0.6667, 0.3821], ["Si", 0.8333, 0.1667, 0.3821], ["C", 0.1667, 0.6667, 0.3682], ["C", 0.3333, 0.0, 0.3682], ["C", 0.1667, 0.1667, 0.3682], ["C", 0.3333, 0.5, 0.3682], ["C", 0.5, 0.8333, 0.3682], ["C", 0.5, 0.3333, 0.3682], ["C", 0.6667, 0.6667, 0.3682], ["C", 0.8333, 0.0, 0.3682], ["C", 0.6667, 0.1667, 0.3682], ["C", 0.8333, 0.5, 0.3682], ["C", 0.0, 0.8333, 0.3682], ["C", 0.0, 0.3333, 0.3682], ["H", 0.1667, 0.6667, 0.3446], ["H", 0.3333, 0.0, 0.3446], ["H", 0.1667, 0.1667, 0.3446], ["H", 0.3333, 0.5, 0.3446], ["H", 0.5, 0.8333, 0.3446], ["H", 0.5, 0.3333, 0.3446], ["H", 0.6667, 0.6667, 0.3446], ["H", 0.8333, 0.0, 0.3446], ["H", 0.6667, 0.1667, 0.3446], ["H", 0.8333, 0.5, 0.3446], ["H", 0.0, 0.8333, 0.3446], ["H", 0.0, 0.3333, 0.3446], ["Si", 0.0028, 0.5002, 0.9996], ["Si", 0.1632, 0.8291, 0.9992], ["Si", 0.0015, 0.001, 0.0011], ["Si", 0.1667, 0.3326, 0.0086], ["Si", 0.3372, 0.6725, 0.9998], ["Si", 0.3388, 0.1695, 0.997], ["Si", 0.4957, 0.4956, 0.9986], ["Si", 0.6686, 0.83, 0.0028], ["Si", 0.5045, 0.9991, 0.9994], ["Si", 0.6672, 0.3303, 0.9981], ["Si", 0.8316, 0.664, 0.9996], ["Si", 0.8373, 0.1637, 0.9992], ["C", 0.1682, 0.6664, 0.0137], ["C", 0.3334, 0.9986, 0.0119], ["C", 0.17, 0.1666, 0.0137], ["C", 0.3331, 0.5019, 0.0139], ["C", 0.5028, 0.8333, 0.0147], ["C", 0.5016, 0.333, 0.0131], ["C", 0.6649, 0.6608, 0.014], ["C", 0.8353, 0.9986, 0.0149], ["C", 0.6698, 0.1661, 0.0133], ["C", 0.8351, 0.4992, 0.0127], ["C", 0.9989, 0.832, 0.0137], ["C", 0.0002, 0.3337, 0.0144], ["Si", 0.167, 0.6671, 0.0552], ["Si", 0.3338, 0.9999, 0.0543], ["Si", 0.1675, 0.1659, 0.0562], ["Si", 0.3337, 0.5009, 0.0562], ["Si", 0.5002, 0.8338, 0.0558], ["Si", 0.5009, 0.333, 0.0546], ["Si", 0.6666, 0.6646, 0.0554], ["Si", 0.833, 0.9995, 0.0558], ["Si", 0.6668, 0.1662, 0.0548], ["Si", 0.8333, 0.5002, 0.0548], ["Si", 0.9991, 0.8324, 0.0553], ["Si", 0.9992, 0.3336, 0.0564], ["C", 0.1667, 0.5, 0.0693], ["C", 0.3333, 0.8333, 0.0693], ["C", 0.1667, 1.0, 0.0693], ["C", 0.3333, 0.3333, 0.0693], ["C", 0.5, 0.6667, 0.0693], ["C", 0.5, 0.1667, 0.0693], ["C", 0.6667, 0.5, 0.0693], ["C", 0.8333, 0.8333, 0.0693], ["C", 0.6667, 1.0, 0.0693], ["C", 0.8333, 0.3333, 0.0693], ["C", 0.0, 0.6667, 0.0693], ["C", 0.0, 0.1667, 0.0693], ["Si", 0.1667, 0.5, 0.111], ["Si", 0.3333, 0.8333, 0.111], ["Si", 0.1667, 1.0, 0.111], ["Si", 0.3333, 0.3333, 0.111], ["Si", 0.5, 0.6667, 0.111], ["Si", 0.5, 0.1667, 0.111], ["Si", 0.6667, 0.5, 0.111], ["Si", 0.8333, 0.8333, 0.111], ["Si", 0.6667, 1.0, 0.111], ["Si", 0.8333, 0.3333, 0.111], ["Si", 0.0, 0.6667, 0.111], ["Si", 0.0, 0.1667, 0.111], ["C", 0.1667, 0.6667, 0.1249], ["C", 0.3333, 0.0, 0.1249], ["C", 0.1667, 0.1667, 0.1249], ["C", 0.3333, 0.5, 0.1249], ["C", 0.5, 0.8333, 0.1249], ["C", 0.5, 0.3333, 0.1249], ["C", 0.6667, 0.6667, 0.1249], ["C", 0.8333, 0.0, 0.1249], ["C", 0.6667, 0.1667, 0.1249], ["C", 0.8333, 0.5, 0.1249], ["C", 0.0, 0.8333, 0.1249], ["C", 0.0, 0.3333, 0.1249], ["Si", 0.1667, 0.6667, 0.1665], ["Si", 0.3333, 0.0, 0.1665], ["Si", 0.1667, 0.1667, 0.1665], ["Si", 0.3333, 0.5, 0.1665], ["Si", 0.5, 0.8333, 0.1665], ["Si", 0.5, 0.3333, 0.1665], ["Si", 0.6667, 0.6667, 0.1665], ["Si", 0.8333, 0.0, 0.1665], ["Si", 0.6667, 0.1667, 0.1665], ["Si", 0.8333, 0.5, 0.1665], ["Si", 0.0, 0.8333, 0.1665], ["Si", 0.0, 0.3333, 0.1665], ["C", 1.0, 0.5, 0.1803], ["C", 0.1667, 0.8333, 0.1803], ["C", 0.0, 0.0, 0.1803], ["C", 0.1667, 0.3333, 0.1803], ["C", 0.3333, 0.6667, 0.1803], ["C", 0.3333, 0.1667, 0.1803], ["C", 0.5, 0.5, 0.1803], ["C", 0.6667, 0.8333, 0.1803], ["C", 0.5, 1.0, 0.1803], ["C", 0.6667, 0.3333, 0.1803], ["C", 0.8333, 0.6667, 0.1803], ["C", 0.8333, 0.1667, 0.1803], ["Si", 1.0, 0.5, 0.222], ["Si", 0.1667, 0.8333, 0.222], ["Si", 0.0, 0.0, 0.222], ["Si", 0.1667, 0.3333, 0.222], ["Si", 0.3333, 0.6667, 0.222], ["Si", 0.3333, 0.1667, 0.222], ["Si", 0.5, 0.5, 0.222], ["Si", 0.6667, 0.8333, 0.222], ["Si", 0.5, 1.0, 0.222], ["Si", 0.6667, 0.3333, 0.222], ["Si", 0.8333, 0.6667, 0.222], ["Si", 0.8333, 0.1667, 0.222], ["C", 0.1667, 0.6667, 0.2359], ["C", 0.3333, 0.0, 0.2359], ["C", 0.1667, 0.1667, 0.2359], ["C", 0.3333, 0.5, 0.2359], ["C", 0.5, 0.8333, 0.2359], ["C", 0.5, 0.3333, 0.2359], ["C", 0.6667, 0.6667, 0.2359], ["C", 0.8333, 0.0, 0.2359], ["C", 0.6667, 0.1667, 0.2359], ["C", 0.8333, 0.5, 0.2359], ["C", 0.0, 0.8333, 0.2359], ["C", 0.0, 0.3333, 0.2359], ["H", 0.1667, 0.6667, 0.2595], ["H", 0.3333, 0.0, 0.2595], ["H", 0.1667, 0.1667, 0.2595], ["H", 0.3333, 0.5, 0.2595], ["H", 0.5, 0.8333, 0.2595], ["H", 0.5, 0.3333, 0.2595], ["H", 0.6667, 0.6667, 0.2595], ["H", 0.8333, 0.0, 0.2595], ["H", 0.6667, 0.1667, 0.2595], ["H", 0.8333, 0.5, 0.2595], ["H", 0.0, 0.8333, 0.2595], ["H", 0.0, 0.3333, 0.2595], ["Hf", 0.7213, 0.4269, 0.7284], ["O", 0.8397, 0.6709, 0.6403], ["O", 0.8965, 0.9285, 0.8583], ["Sr", 0.6397, 0.8045, 0.8696], ["O", 0.0862, 0.4779, 0.8618], ["Hf", 0.2613, 0.0262, 0.7953], ["O", 0.8326, 0.6704, 0.9619], ["O", 0.1395, 0.8067, 0.9634], ["O", 0.426, 0.9933, 0.8106], ["O", 0.0064, 0.0114, 0.641], ["O", 0.67, 0.3289, 0.9627], ["O", 0.612, 0.5844, 0.8396], ["Sr", 0.6489, 0.2289, 0.7905], ["O", 0.504, 0.9566, 0.9078], ["Hf", 0.9933, 0.6853, 0.6688], ["O", 0.3464, 0.5643, 0.6896], ["O", 0.4197, 0.2311, 0.8145], ["O", 0.0299, 0.2931, 0.8048], ["O", 0.7563, 0.2561, 0.7365], ["O", 0.6074, 0.4444, 0.7633], ["O", 0.8124, 0.7559, 0.7847], ["Hf", 0.3972, 0.9856, 0.7347], ["O", 0.3598, 0.1715, 0.6429], ["O", 0.353, 0.685, 0.964], ["O", 0.6314, 0.8427, 0.8159], ["O", 0.8664, 0.17, 0.9648], ["Hf", 0.1868, 0.4377, 0.8264], ["Sr", 0.9253, 0.0211, 0.8083], ["Hf", 0.7041, 0.023, 0.7294], ["O", 0.5057, 0.0181, 0.639], ["Hf", 0.1065, 0.6801, 0.733], ["O", 0.4806, 0.4816, 0.6406], ["Sr", 0.3114, 0.9873, 0.9312], ["O", 0.6774, 0.3336, 0.6393], ["O", 0.8446, 0.4852, 0.9072], ["Hf", 0.6151, 0.661, 0.7989], ["O", 0.832, 0.0134, 0.6971], ["Hf", 0.5337, 0.1872, 0.6643], ["O", 0.8459, 0.0402, 0.7573], ["Hf", 0.8563, 0.863, 0.9404], ["O", 0.5011, 0.2999, 0.8804], ["O", 0.8297, 0.174, 0.6395], ["Hf", 0.3838, 0.3267, 0.7709], ["O", 0.2685, 0.3637, 0.8578], ["Hf", 0.8707, 0.4202, 0.8653], ["O", 0.1814, 0.5568, 0.7503], ["Hf", 0.5299, 0.8283, 0.9355], ["Sr", 0.5895, 0.4348, 0.9278], ["O", 0.7663, 0.2176, 0.8738], ["O", 0.1697, 0.6654, 0.9107], ["O", 0.4712, 0.6567, 0.91], ["O", 0.5123, 0.9882, 0.9637], ["Hf", 0.4285, 0.81, 0.8065], ["Hf", 0.2128, 0.7101, 0.8678], ["O", 0.077, 0.8216, 0.7045], ["Sr", 0.8772, 0.834, 0.7335], ["O", 0.5956, 0.7938, 0.7197], ["O", 0.0098, 0.501, 0.9633], ["Hf", 0.9497, 0.1306, 0.6642], ["Sr", 0.9565, 0.6451, 0.8028], ["O", 0.3354, 0.1742, 0.9618], ["O", 0.5362, 0.9722, 0.7599], ["O", 0.0068, 0.0049, 0.9649], ["O", 0.4137, 0.1537, 0.7576], ["O", 0.3358, 0.4137, 0.7379], ["O", 0.2063, 0.8641, 0.7632], ["O", 0.0011, 0.67, 0.8571], ["Sr", 0.7331, 0.1896, 0.9281], ["O", 0.1483, 0.3258, 0.6396], ["O", 0.6652, 0.8383, 0.6408], ["O", 0.1808, 0.1486, 0.7777], ["O", 0.47, 0.4929, 0.9637], ["O", 0.7877, 0.4144, 0.8264], ["O", 0.0986, 0.9167, 0.8219], ["Sr", 0.5054, 0.078, 0.8633], ["O", 0.0052, 0.5137, 0.6403], ["Sr", 0.3288, 0.3264, 0.6816], ["O", 0.9114, 0.5678, 0.7516], ["Hf", 0.1569, 0.4896, 0.6668], ["O", 0.2392, 0.9155, 0.8756], ["O", 0.9732, 0.8099, 0.9118], ["Sr", 0.4731, 0.83, 0.6707], ["O", 0.1514, 0.8184, 0.6411], ["O", 0.5483, 0.32, 0.6986], ["O", 0.804, 0.5956, 0.6998], ["Hf", 0.4512, 0.3777, 0.8462], ["Hf", 0.0312, 0.8646, 0.8666], ["O", 0.3256, 0.7839, 0.7184], ["Sr", 0.2565, 0.4825, 0.9317], ["O", 0.0596, 0.5667, 0.6942], ["Hf", 0.3834, 0.6299, 0.7332], ["O", 0.2224, 0.6446, 0.8156], ["O", 0.3039, 0.6445, 0.6386], ["O", 0.6768, 0.8227, 0.9668], ["O", 0.4166, 0.801, 0.852], ["O", 0.0768, 0.2971, 0.6919], ["Hf", 0.9972, 0.6369, 0.9344], ["O", 0.3805, 0.456, 0.8041], ["Sr", 0.0458, 0.2963, 0.7488], ["Sr", 0.6469, 0.6529, 0.672], ["O", 0.5342, 0.0528, 0.6997], ["O", 0.7423, 0.9206, 0.9164], ["O", 0.4675, 0.6891, 0.7746]]}, "definitions": "The barrier for holes is the channel's valence edge less the insulator's, and that for electrons is the insulator's conduction edge less the channel's. By our own rule, the glass's valence edge passes over one filled level for every 20 anions, which in oxides usually puts it 0.2 to 0.7 eV under the highest, and with nitrogen can put it further. Its conduction edge passes over up to as many empty levels that are spread over fewer than ten atoms.", "run_times": ["r²SCAN and HSE06 on the channel's crystal (8 atoms): 8 s on 16 vCPUs (Intel Xeon).", "melt, quench and vibrations of the glass with PET-MAD, 6 runs (104 atoms): 1,737 to 2,028 s each on 4 vCPUs (AMD EPYC).", "r²SCAN relaxation of the glass in the DFT code, 6 runs (104 atoms): 332 to 779 s each on 16 vCPUs (Intel Xeon).", "levels of the glass in the DFT code, once with HSE06 and twice with dielectric-dependent PBE0, 6 runs (104 atoms): 710 to 1,059 s each on 16 vCPUs (Intel Xeon).", "melt and quench of the insulator on the channel with PET-MAD, 10 runs (271 atoms): 1,146 to 1,581 s each on 16 vCPUs (AMD EPYC).", "r²SCAN relaxation of the stack in the DFT code, 10 runs (367 atoms): 189 to 1,115 s each on 16 vCPUs (Intel Xeon)."]}